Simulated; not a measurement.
{"formula": "Sr2MgSi2O7", "space_group": "P-42_1m", "property": "surface energy and band edges", "of": {"face": "(0 0 1)", "termination": "2 Sr, with 2 O at 1.23 Å beneath it as cut"}, "method": {"name": "r²SCAN on a slab, with HSE06 for the band edges that are marked so", "program": "dft", "known_error": "In our tests on ten faces, ionisation energies were on average 0.4 eV off in HSE06 and 0.8 in r²SCAN, and up to 1.1 and 1.7 too low (MgO), and seven faces' affinities 0.3 and 0.4 eV off on average, and up to 0.9 and 1.2; the surface energy is untested."}, "notes": ["The band edges are the crystal's own, and leave out the face's states in the gap.", "The cut parts a slightly buckled plane of atoms, and a face that ends in the whole plane can have very different values.", "The cut breaks 24.9 Sr–O (2.57 to 2.78 Å) bonds per nm², for the two new faces together.", "The slab is bare and stoichiometric. A learned potential (PET-OMat) chose its cut and starting positions, from which r²SCAN relaxed it, with its middle held. A reconstruction may have been missed.", "The remaining notes are on the crystal's structure and ground state.", "The gap in r²SCAN is typically 20 to 30% too narrow, by our tests."], "caution": "The crystal's structure or ground state is in some doubt; see the notes after the results.", "values": {"surface_energy_J_per_m2": 1.17, "ionisation_energy_eV": 3.46, "electron_affinity_eV": -1.8, "ionisation_energy_hse06_eV": 4.22, "electron_affinity_hse06_eV": -2.1, "filled_surface_states_above_valence_top_eV": 0.15, "tensile_surface_stress_averaged_over_directions_N_per_m": -1.3, "outer_atoms_move_out_from_slab_middle_A": {"Sr": -0.43}}, "structure": {"cell": {"a": 8.013, "c": 5.163}, "sites": [["Sr", "4e", 0.1653, 0.6653, 0.492], ["Mg", "2a", 0, 0, 0], ["Si", "4e", 0.3613, 0.8613, 0.0561], ["O", "2c", 0, 0.5, 0.8369], ["O", "4e", 0.3601, 0.8601, 0.7454], ["O", "8f", 0.0794, 0.1899, 0.8019]], "relaxed_in": "r²SCAN", "starting_structure": "a measured one from the Crystallography Open Database", "slab": {"atoms": 72, "thickness_A": 15.5, "surface_cell": {"a": 8.01, "b": 8.01, "gamma": 90.0}}}, "ground_state": {"method": "r²SCAN", "program": "dft", "energy_above_hull_meV_per_atom": 0, "magnetic_order": "none"}, "notes_on_the_results": {"notes": ["The slab's lowest empty level lies 2.2 eV below the crystal's conduction band. It isn't counted as a state of the face, since it is bound by under 0.7 eV, if at all, and so probably spreads into the vacuum.", "The remaining notes are on the crystal's structure and ground state.", "Learned potentials relaxed some other structures of this formula and put them higher, and DFT didn't calculate them, so one may still be lower."]}, "run_times": {"this_property": ["The learned potential PET-OMat, first guess at the structure, which DFT may not use (24 atoms): 13 s on 4 vCPUs (AMD EPYC).", "The learned potential PET-OMat, screening and relaxations of candidate slabs, 3 runs (at most 128 atoms): from 3.6 min (1 face) to 13 min (12 faces) on 16 vCPUs (AMD EPYC), summing to 22 min.", "r²SCAN relaxation in a fixed cell, 5 runs (cell with vacuum): from 23 s (72 atoms, 4 k-points, 4 steps) to 97 s (120 atoms, 4 k-points, 8 steps) on 16 vCPUs (AMD EPYC), summing to 4.8 min.", "r²SCAN relaxation in a fixed cell (48 atoms, 4 k-points, cell with vacuum, 4 steps): 52 s on 4 vCPUs (Intel Xeon 6975P-C).", "r²SCAN single point, 5 runs (cell with vacuum): from 17 s (72 atoms, 9 k-points) to 83 s (120 atoms, 9 k-points) on 16 vCPUs (AMD EPYC), summing to 3.5 min.", "r²SCAN single point, 6 runs: from 8 s (24 atoms, 45 k-points) to 60 s (48 atoms, 6 k-points, cell with vacuum) on 4 vCPUs, summing to 2.6 min.", "r²SCAN single point with band energies, 3 runs (cell with vacuum): from 33 s (72 atoms, 9 k-points, bands at 10 k-points) to 3.1 min (120 atoms, 9 k-points, bands at 14 k-points) on 16 vCPUs (AMD EPYC), summing to 5.1 min.", "r²SCAN single point with band energies, 2 runs (24 atoms, bands at 1 k-point): 11 s (16 k-points) and 16 s (36 k-points) on 4 vCPUs (AMD EPYC).", "HSE06 single point (24 atoms, 16 k-points): 25 s on 16 vCPUs (Intel Xeon).", "HSE06 single point, 2 runs (48 atoms, cell with vacuum): 8.7 min (4 k-points) and 11 min (6 k-points) on 16 vCPUs (AMD EPYC).", "Together these used 15 vCPU-hours.", "These runs were for 3 cuts of its faces together."]}}